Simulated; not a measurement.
{"formula": "MoO3", "space_group": "R3c", "property": "point defect", "of": {"defect": "Mo vacancy"}, "method": {"name": "r²SCAN supercell at one k-point, searched from several starting structures in PBEsol, corrected for its size, and set against HSE06's band edges", "program": "VASP 6.6.1, with our DFT code for the band edges and the permittivity, and pydefect 0.10.1 for the correction"}, "notes": ["Charges from +2 to −6 were calculated, in a supercell of 64 atoms whose images lie 10.5 Å apart. There, at one mean-value k-point, away from Γ, VASP relaxed 87 defect structures with PBEsol, and then, with r²SCAN, the best at each charge that the defect held. A relaxation stops, often at its first step in the second functional, once it is predicted to gain under 4 meV more in the first or 8 meV in the second, and that gain is counted. One that runs out of steps may have up to 50 meV left. The size correction (after Kumagai and Oba) uses a static permittivity of 11 to 25 by axis.", "Each charge's spin was chosen at a k-point that splits degenerate levels, and in PBEsol unless another came close there, so a higher one may be the true one. Only the nearest neighbours are listed, so longer bonds may be left out.", "The remaining notes are on the crystal's structure and ground state.", "The gap in r²SCAN is typically 20 to 30% too narrow, by our tests."], "caution": "Some of these results are doubtful; see the notes after them.", "structure": {"cell": {"a": 5.266, "c": 13.459}, "sites": [["Mo", "6a", 0, 0, 0], ["O", "18b", 0.0002, 0.4286, 0.2747]], "relaxed_in": "r²SCAN", "starting_structure": "a calculated one from the Alexandria database"}, "values": {"stable_charges": null, "transition_levels": null, "formation_energy_with_fermi_level_at_valence_band_top_eV": null, "formation_energy_with_fermi_level_in_mid_gap_eV": null}, "ground_state": {"method": "r²SCAN", "program": "our DFT code", "energy_above_hull_meV_per_atom": 14, "magnetic_order": "none"}, "notes_on_the_results": {"notes": ["The perfect crystal gains by a distortion that a defect or a carrier set off in another calculation, so it is probably unstable at 0 K, and these numbers are for the undistorted form.", "The band edges are HSE06's, by our DFT code, 3.7 eV apart. Aligned by the mean electrostatic potential, HSE06's valence-band top lies 0.65 eV below r²SCAN's, and its conduction-band bottom 0.29 eV above r²SCAN's, whose gap is 2.75 eV with the supercell's settings. Unless it is said below, a deep level stays put while those edges move, so its depth changes by that edge's shift.", "The defect's levels aren't settled, since at a charge of +1 the whole cell rearranged. Started from the same rearrangement, the perfect supercell gains nothing that matters in PBEsol, so the rearrangement is the defect's own, and reaches too far for this cell.", "The study goes on without counting those runs of the defect, so none of the numbers below is settled. That leaves no calculated state at a charge of +1, though one there may be stable. It may lie far lower, so any formation energy below may be far too high, and any charge beyond those that were calculated is a guess. As the Fermi level rises through the gap, the defect's charge goes from +2 to 0, then −2, then −6. (+2/0) isn't settled: at a charge of +1, a state that holds its electron may be missing. Whatever that state's energy, the charges +2 and 0 cross 1.17 eV above the valence-band top and 2.52 eV below the conduction-band bottom. The charge of 0 may not be stable at all, since the state at a charge of +1 may lie lower. (0/−2) lies 1.60 eV above the valence-band top and 2.08 eV below the conduction-band bottom. It takes more than one electron at once (negative U), and there the charge −1 lies 0.11 eV higher. (−2/−6) lies 2.48 eV above the valence-band top and 1.20 eV below the conduction-band bottom. It takes more than one electron at once (negative U), and there the charge −3 lies 0.91 eV higher, −4 lies 1.76 eV higher and −5 lies 0.85 eV higher.", "At a charge of −6, its 6 nearest O (at first 1.75 to 2.14 Å away) move by 0.2 to 0.4 Å outwards. At a charge of −2, with two unpaired electrons and 97% of the atoms' spin on two O, one O atom nearby moves 1.2 Å, and then has 1 O at 1.22 Å. At a charge of 0, one O atom nearby moves 1.8 Å, into the empty site, and then has 2 O at 1.27 to 1.30 Å. At a charge of +2, one O atom nearby moves 1.9 Å, into the empty site, and then has 2 O at 1.28 Å, while one other O atom moves 1.0 Å, and 5 atoms have between them formed 3 O–O bonds of 1.27 to 1.40 Å.", "Formation energy, not settled: 5.60 eV with the Fermi level in mid-gap (3.73 eV at the valence-band top and −2.90 eV at the conduction-band bottom), with a chemical potential, counted from the element at 0 K, of −6.09 eV for Mo, in equilibrium with solid Mo₉O₂₆ from the Materials Project. By these energies the crystal can't form from O₂ at 1000 K and 1 bar (−1.10 eV for O), so the growth that needs the least of that gas is taken, whether or not it is the best. Where the energy is below zero, the defect would form until it had moved the Fermi level.", "At a charge of 0 the defect can capture an electron from the conduction-band bottom, which frees 1.97 eV. Its luminescence isn't settled, since its levels aren't, so these numbers are only for information. The atoms then move, by 5.1 amu^½ Å in mass-weighted distance, and give 1.15 eV to phonons, so the emission peaks at 0.83 eV. Of that relaxation, 0.32 eV is the correction for the cell's size, mostly for the ions' polarisation beyond it. The motion and its forces are only those within the cell. By the forces that set off that motion, the phonons' mean energy is 82 meV, and so the Huang–Rhys factor is 14. That makes the band 0.72 eV wide at half its height in the cold, and 0.75 eV at 300 K. The two states' parabolas cross 0.15 eV up, which is the classical barrier to capture without light. Any error in HSE06's gap passes into these energies. This capture is at the level (0/−1), 1.71 eV above the valence-band top and 1.97 eV below the conduction-band bottom. That isn't among the levels above, since the state at a charge of −1 misses being stable by 0.11 eV where it comes nearest. In that state, with one unpaired electron and 85% of the atoms' spin on two O, one O atom nearby moves 2.2 Å, into the empty site, and then has 2 O at 1.31 to 1.42 Å.", "At a charge of −4 or above, the vacancy's holes can bond the anions around it in many ways. So further starting structures brought those anions together, or moved one towards the empty site. The most promising new structures, if any, were also relaxed in r²SCAN, and count where it finds them clearly lower. A still lower one isn't ruled out. At a charge of −6 the correction for the cell's size is 2.1 eV. It takes the charge as a point, and hasn't been tested here at so high a charge, so what rests on that state is less sure than usual.", "These further numbers aren't settled. A state at a charge of +1 isn't counted, since the whole cell rearranged. If it is counted, then by r²SCAN's own states, at +2, +1, 0, −1, −2, −3, −4, −5 and −6, the metastable (+2/+1) lies 1.53 eV above the valence-band top, and the uncounted state at a charge of +1 misses being stable by 0.35 eV.", "The remaining notes are on the crystal's structure and ground state.", "The crystal's relaxation began in space group Cc with 8 atoms in the primitive cell, and ended within 0.03 Å of the higher symmetry of space group R3c.", "The crystal lies 14 meV per atom above another structure of this formula, one from the Materials Project in space group P2_1/c."], "on_the_method": {"known_error": "This sort of defect wasn't checked systematically, but donors' levels deeper than 0.1 eV were 0.4 eV from measured ones on average, and anion vacancies' 0.6 eV; formation energies were 0.5 eV off for Schottky and Frenkel pairs, nearly all in halides, and a like calculation of neutral oxygen vacancies was 0.8 eV off."}}, "run_times": {"this_property": ["Our DFT code, r²SCAN single point, 2 runs (8 atoms): 10 s (100 k-points) and 17 s (7×7×7 k-mesh) on 4 vCPUs (Intel Xeon).", "Our DFT code, HSE06 single point with band energies (8 atoms, 100 k-points, bands at 8 k-points): 83 s on 16 vCPUs (Intel Xeon).", "Our DFT code, r²SCAN single point with band energies (8 atoms, 196 k-points, bands at 4 k-points): 12 s on 4 vCPUs (Intel Xeon).", "Our DFT code, r²SCAN DFPT Γ-point phonons, permittivity and Born charges with their ground state (8 atoms, 5×5×5 k-mesh, further k-points of its own for the field's response): 17 s on 16 vCPUs (AMD EPYC).", "Our DFT code, r²SCAN DFPT Γ-point phonons with their ground state (8 atoms, 8×8×8 k-mesh): 28 s on 16 vCPUs (AMD EPYC).", "pydefect, finite-size charge corrections, 88 runs: 1 to 5 s each on 4 vCPUs, summing to 3.8 min.", "Its runs, timed or not, include those on the perfect crystal, and any on an element, but not those behind its hull of competing phases."]}}